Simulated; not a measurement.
{"formula": "TiTe2", "space_group": "P-3m1", "property": "dilute substitutional solute", "of": {"solute": "In"}, "method": {"name": "r²SCAN+rVV10 supercell, relaxed in a fixed cell and corrected for its strain", "program": "dft", "known_error": "In pure non-magnetic metals, plain r²SCAN missed 22 measured heats of solution by 0.13 eV on average and up to 0.5, 32 changes of volume by 0.6 Å³ and up to 3.8, with transition metals' the worst, and 18 bindings with a vacancy by 0.07 eV and up to 0.2, and all three heats at saturation were 0.3 to 0.7 eV too high; no compound was checked."}, "notes": ["One atom of In took the place of one of Ti or Te in a supercell of 54 atoms that repeats every 11.3 Å, and the atoms were relaxed in the fixed cell. Each of two unlike sites was calculated.", "The values leave out spin–orbit coupling."], "caution": "Some of these results are doubtful; see the notes after them.", "values": {"heat_of_solution_from_its_element_eV": null, "heat_of_solution_at_saturation_eV": null, "change_of_volume_Å3_per_solute_atom": null}, "structure": {"cell": {"a": 3.78, "c": 6.622}, "sites": [["Ti", "1a", 0, 0, 0], ["Te", "2d", "1/3", "2/3", 0.2565]], "relaxed_in": "r²SCAN+rVV10", "starting_structure": "a measured one from the Crystallography Open Database"}, "ground_state": {"method": "r²SCAN+rVV10", "program": "dft", "energy_above_hull_meV_per_atom": 0, "magnetic_order": "none"}, "notes_on_the_results": {"notes": ["With the In on Te, a check fails. It changes the moments of atoms over 5.4 Å away by up to 0.4 μB, so the supercell has left the crystal's magnetic state. So the numbers below are only as calculated, and none counts as a value.", "Its heat of solution on Ti is −0.07 eV, counted from fcc In (space group Fm-3m), so dissolving it gives off heat. That is for the growth of the host that favours the solute most, with a chemical potential, counted from the element at 0 K, of −2.49 eV for Ti, in equilibrium with elemental Te. The heat would be 0.81 eV on Te, in the growth that favours each. So those differences needn't be site preferences. The In prefers the site of Ti to that of Te by 1.48 eV where the host is grown poorest in Ti, and the site of Te to that of Ti by 0.32 eV where it is poorest in Te. At saturation the heat on Ti is 0.98 eV, with chemical potentials, counted from the elements at 0 K, of −1.03 eV for In and −2.47 eV for Ti, in equilibrium with solid In₂Te₃ from our own calculations and solid In₂Te₅ from the Materials Project. That heat depends on how stable solid In₂Te₃ really is, for which only a predicted structure was used. The higher the heat at saturation, the less dissolves.", "With the In on Ti, relaxing moves the nearest atoms: 6 Te by 0.15 Å outwards. The In stays on the site, and as nearest neighbours has 6 Te at 2.91 Å. By the cell's stress and the host's bulk modulus, each atom of In would swell the crystal by 13.3 Å³, or 49% of a mean atom's volume. For the fixed cell's strain, 0.02 eV has been taken off its energy there. This state has no moments, and no run started with one on the solute.", "No site between the atoms was calculated. Each cell was relaxed again after the In had been pushed 0.3 Å off its place, so that no symmetry could hold it. That gained no more than 0.02 eV. A lower form may still have been missed. Zero-point motion and the entropy of vibrations are left out.", "The remaining notes are on the crystal's structure and ground state.", "Only estimates put some other structures of this formula higher, so one may still be lower. They rest on stored DFT results in the DFT code's r²SCAN, shifted by a fit to the scale of the DFT code's r²SCAN+rVV10. Only the shift depends on structures that a learned potential relaxed."]}, "run_times": {"this_property": ["Choice of a supercell: 4 s on 16 vCPUs (Intel Xeon).", "r²SCAN+rVV10 single point, 3 runs (3 atoms, 2,250 k-points): 8 to 17 s each on 4 vCPUs (AMD EPYC), summing to 40 s.", "r²SCAN+rVV10 single point, 4 runs (54 atoms): from 47 s (18 k-points, spin-polarised) to 3.4 min (5×5×5 k-mesh, spin-polarised) on 16 vCPUs (AMD EPYC), summing to 6.4 min.", "r²SCAN+rVV10 relaxation in a fixed cell, 7 runs (54 atoms, 18 k-points): from 35 s (4 steps) to 5.4 min (spin-polarised, 7 steps) on 16 vCPUs (AMD EPYC), summing to 14 min.", "Together these used 5.4 vCPU-hours.", "Its runs, timed or not, include those on the perfect crystal, but not any shared ones behind its elements' energies and its competing phases."]}}